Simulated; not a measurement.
{"material": "amorphous SiO₂/largely crystalline HfO₂ with an oxide layer of 50% Ba and 50% Mg, at 10.9×10¹⁴ cations/cm²", "family": "thinner and thicker dipole layers between amorphous silica and largely crystalline hafnia", "design": {"dopant": "Ba", "codopant": "Mg", "share": 50, "cations": 12}, "added_cations_1e14_per_cm2": {"Ba": 5.44, "Mg": 5.44}, "method": "Learned potentials made this structure. NEP89 quenched the two films, and PET-MAD relaxed them, and then, with every mass set to 25 u, melted the middle of the stack at 5000 K, held it at 3200 K for 4.5 ps, cooled it to 1400 K in 9 ps and then to 100 K, and relaxed it. r²SCAN at 500 eV (PAW, Γ point, dipole correction) then relaxed it for up to 12 steps, towards 0.12 eV/Å. Atoms tagged 0 stayed where the potentials put them, and those tagged 2 moved as one body. The undoped stacks' and crystalline oxides' values were calculated beforehand in the DFT code, with the same PAW files. A threshold shift is the vacuum step of a blank, which is the same stack with a layer of HfO₂, less this stack's. The blank's layer has as many cations as this one. What HSE06 adds to the blank is taken from a blank with eight. No cell was tested for whether bonds still join the silica to the hafnia.", "check_against_measurements": "At this dose the method failed its check. With La, Al and Y, mean shifts from the blank were 0.37 V off, where predicting no shift gives 0.29, though the three came out in the measured order. From the stack with no layer, which wasn't the check's zero, they were 0.20 V off. The measured values were interpolated or scaled from other doses, and the other elements and quantities are unchecked at this one. No measured shift was compared for Ba. Measured with Mg alone, in other stacks: −0.2 V (Ritzenthaler et al., ICICDT 2015) and −0.5 V (Sato et al., VLSI Symposium 2008), both at unknown doses.", "limits": "There is no silicon channel, gate metal or fixed charge, and the layer was put at the interface by hand. The potentials have no explicit long-range electrostatics. PET-MAD's energies favour large dipoles more than r²SCAN's do, so it probably exaggerates differences between layers. The slab's free faces can set its gap. The melt's height is fixed by an assumed volume for each oxide, which the added thickness mostly repeats.", "note": "This is one small glass. Its step scatters from glass to glass by 0.6 to 1.2 V, depending on the layer, so only the mean of many is a prediction. A state's shares are as the DFT code divides it among the atoms, and another division would give other shares.", "zero_of_the_shifts": "The blank only adds HfO₂ to HfO₂, which should shift nothing, yet its vacuum step lies 0.41 ± 0.05 V from that of the stack with no layer, for an unknown cause. So the zero of these shifts is unsure by about that much, and those from the blank were mostly more negative than the measured ones.", "threshold_shift_of_all_cells_V": {"mean": -1.386, "standard_error": 0.094, "cells": 127, "mean_from_the_stack_with_no_layer": -0.976}, "r2SCAN": {"vacuum_step_hafnia_less_silica_eV": -0.932, "slab_gap_eV": 4.03, "highest_filled_state_shares": {"Si": 0.0, "O": 0.95, "Hf": 0.04, "Ba": 0.0, "Mg": 0.01}, "lowest_empty_state_shares": {"Si": 0.02, "O": 0.53, "Hf": 0.28, "Ba": 0.12, "Mg": 0.05}, "threshold_shift_V": -0.691, "largest_force_left_eV_per_angstrom": 0.089, "dopants": {"Ba": {"effective_coordination_number": 5.53, "oxygen_bond_angstrom": 2.717, "share_of_its_oxygens_on_Si": 0.67, "share_of_its_oxygens_on_Hf": 0.29}, "Mg": {"effective_coordination_number": 4.18, "oxygen_bond_angstrom": 2.013, "share_of_its_oxygens_on_Si": 0.45, "share_of_its_oxygens_on_Hf": 0.55}}, "Si_O_Si_bridges": 41, "oxygens_on_one_Si": 14, "O_O_bonds": 0}, "structure_from_the_learned_potentials": {"cell_angstrom": [10.5, 10.5, 30.0], "elements": "Si Si O O O O Si Si O Si Si Si O O Si O O O O O Si Si Si O Si Si O O Si Si O Si O O O O O Si Si O O O O O O O O O O O Si O Si O O O Si O O O Si O O O O O O O O Si Si O O O O O Hf Hf Hf O O O Hf O O O O O Hf O Hf O Hf O O O O Hf O O Hf O Hf Hf Hf O O Hf Hf O Hf O O O O O Hf O O O O O Hf Hf Hf O Hf O Hf O O O O O O Hf O O O O O Hf O Hf O O Ba Ba O Mg O Mg O Mg O Ba Ba Mg O O Ba Mg O O Ba O Mg O", "tags": "111011101000100000101010100111110001000011100110010010100101111001100101112111111212122221212121122212221112112222121112212121122211112222221121111111111111111111111111", "positions_angstrom": [[2.464, 8.0, 12.598], [8.136, 0.999, 9.185], [1.921, 5.707, 9.585], [2.651, 1.291, 7.242], [5.803, 0.354, 13.384], [10.294, 9.154, 11.448], [8.726, 6.447, 16.33], [8.625, 1.405, 6.132], [9.657, 6.305, 10.536], [2.862, 2.906, 7.172], [1.826, 6.92, 8.525], [10.411, 3.842, 6.082], [3.898, 4.38, 13.627], [6.499, 3.457, 7.405], [7.624, 4.631, 7.45], [4.256, 3.054, 6.251], [7.015, 5.874, 6.626], [8.949, 10.359, 5.71], [7.602, 6.248, 15.173], [7.37, 8.236, 5.584], [0.144, 0.147, 10.885], [3.783, 0.12, 7.279], [2.817, 4.415, 9.997], [3.461, 9.398, 6.248], [10.01, 7.525, 11.708], [7.291, 8.768, 8.79], [8.755, 1.414, 7.775], [8.098, 0.487, 14.786], [7.038, 2.904, 11.359], [8.971, 4.846, 10.202], [8.75, 7.267, 12.651], [4.394, 5.418, 12.466], [2.096, 7.242, 5.379], [6.136, 8.044, 7.9], [7.091, 1.838, 5.646], [7.724, 2.112, 12.643], [9.135, 4.276, 6.995], [0.604, 6.722, 5.866], [6.324, 7.329, 6.436], [3.176, 3.6, 8.631], [2.431, 8.723, 14.023], [0.328, 1.471, 11.864], [7.522, 2.258, 9.968], [7.843, 4.937, 9.013], [9.776, 2.42, 5.5], [7.367, 8.015, 10.183], [1.595, 8.338, 9.233], [1.421, 3.504, 6.665], [3.222, 7.095, 7.702], [5.497, 2.958, 11.56], [3.409, 7.758, 6.224], [8.639, 8.682, 7.831], [6.971, 1.307, 13.919], [4.869, 7.239, 5.715], [1.599, 0.213, 10.133], [10.0, 7.893, 5.601], [8.78, 8.806, 6.182], [3.024, 8.934, 11.321], [7.026, 10.352, 9.038], [7.864, 4.438, 11.403], [0.492, 3.097, 11.532], [6.455, 2.407, 15.035], [2.021, 3.34, 10.964], [5.224, 0.85, 7.055], [3.758, 9.966, 8.74], [0.252, 3.884, 12.892], [5.888, 5.992, 12.617], [0.204, 5.249, 5.246], [0.657, 6.54, 7.483], [2.593, 9.475, 9.818], [5.748, 2.313, 6.533], [9.416, 0.464, 9.961], [6.181, 4.43, 19.02], [6.243, 9.787, 21.055], [7.897, 2.63, 24.749], [0.677, 2.605, 20.9], [7.555, 6.018, 19.592], [4.712, 4.425, 20.488], [4.899, 8.053, 20.506], [3.422, 6.719, 12.78], [3.577, 2.719, 20.775], [2.647, 6.135, 24.743], [0.047, 7.8, 20.504], [10.339, 2.633, 24.692], [6.131, 1.082, 18.989], [7.899, 6.129, 24.744], [2.64, 9.634, 24.746], [10.293, 7.886, 22.735], [9.044, 7.882, 24.322], [7.242, 9.802, 17.403], [6.457, 9.63, 23.222], [8.505, 1.213, 20.091], [9.044, 0.879, 24.324], [3.793, 6.305, 20.217], [7.57, 4.377, 22.932], [8.761, 4.192, 19.429], [7.69, 6.454, 17.622], [3.791, 0.882, 24.322], [5.043, 0.88, 22.737], [7.572, 0.878, 22.936], [2.1, 2.58, 18.933], [5.044, 7.88, 22.735], [3.791, 7.883, 24.319], [3.793, 4.382, 24.323], [10.358, 0.664, 20.612], [10.465, 6.642, 18.794], [0.907, 4.331, 19.016], [1.207, 6.135, 23.216], [7.456, 9.935, 19.394], [1.174, 6.045, 21.092], [6.457, 6.129, 23.221], [7.571, 7.882, 22.934], [5.043, 4.381, 22.739], [10.294, 0.882, 22.736], [0.935, 9.588, 21.204], [10.34, 6.134, 24.689], [2.17, 5.975, 18.892], [1.804, 8.029, 19.373], [6.19, 2.708, 21.053], [2.321, 7.886, 22.928], [2.322, 0.885, 22.93], [4.396, 8.621, 18.535], [6.456, 2.628, 23.222], [7.357, 2.683, 19.245], [1.204, 9.635, 23.216], [1.092, 2.59, 17.179], [4.735, 1.054, 20.574], [10.335, 9.635, 24.691], [1.208, 2.634, 23.219], [2.646, 2.634, 24.748], [9.022, 6.301, 20.925], [3.422, 4.259, 18.725], [2.289, 6.524, 16.942], [9.319, 9.302, 19.82], [5.082, 9.63, 24.689], [9.044, 4.379, 24.319], [5.088, 2.63, 24.696], [5.09, 6.134, 24.695], [7.892, 9.631, 24.754], [2.322, 4.384, 22.932], [6.155, 6.056, 21.088], [10.289, 4.616, 20.672], [10.294, 4.38, 22.733], [2.71, 9.742, 18.792], [9.696, 5.105, 16.254], [3.553, 1.115, 18.772], [5.343, 5.126, 16.05], [8.446, 4.217, 14.06], [6.696, 7.932, 19.407], [0.684, 7.744, 17.308], [3.712, 9.756, 20.712], [7.251, 6.601, 11.421], [1.924, 9.332, 16.94], [3.195, 8.224, 15.854], [9.636, 7.778, 16.165], [6.88, 8.492, 14.102], [1.54, 5.371, 14.531], [6.026, 8.215, 17.45], [1.013, 7.19, 12.303], [1.024, 0.656, 19.012], [3.78, 1.73, 12.698], [7.184, 1.102, 16.506], [5.055, 7.663, 15.866], [10.061, 3.647, 10.268], [10.484, 0.424, 16.274], [4.014, 5.002, 10.902], [9.956, 3.725, 17.599], [8.321, 2.386, 17.464]]}, "structure_after_r2SCAN": {"cell_angstrom": [10.5, 10.5, 30.0], "elements": "Si Si O O O O Si Si O Si Si Si O O Si O O O O O Si Si Si O Si Si O O Si Si O Si O O O O O Si Si O O O O O O O O O O O Si O Si O O O Si O O O Si O O O O O O O O Si Si O O O O O Hf Hf Hf O O O Hf O O O O O Hf O Hf O Hf O O O O Hf O O Hf O Hf Hf Hf O O Hf Hf O Hf O O O O O Hf O O O O O Hf Hf Hf O Hf O Hf O O O O O O Hf O O O O O Hf O Hf O O Ba Ba O Mg O Mg O Mg O Ba Ba Mg O O Ba Mg O O Ba O Mg O", "tags": "111011101000100000101010100111110001000011100110010010100101111001100101112111111212122221212121122212221112112222121112212121122211112222221121111111111111111111111111", "positions_angstrom": [[2.507, 8.042, 12.533], [8.135, 1.014, 9.193], [1.882, 5.698, 9.561], [2.651, 1.291, 7.242], [5.866, 0.694, 13.422], [10.266, 9.197, 11.474], [8.77, 7.114, 16.047], [8.625, 1.405, 6.132], [9.727, 6.384, 10.447], [2.862, 2.906, 7.172], [1.826, 6.92, 8.525], [10.411, 3.842, 6.082], [3.826, 4.367, 13.551], [6.499, 3.457, 7.405], [7.624, 4.631, 7.45], [4.256, 3.054, 6.251], [7.015, 5.874, 6.626], [8.949, 10.359, 5.71], [7.586, 6.697, 15.028], [7.37, 8.236, 5.584], [0.151, 0.175, 10.894], [3.783, 0.12, 7.279], [2.796, 4.432, 9.989], [3.461, 9.398, 6.248], [10.052, 7.549, 11.662], [7.291, 8.768, 8.79], [8.755, 1.414, 7.775], [8.174, 1.056, 14.762], [7.019, 3.072, 11.273], [8.991, 4.942, 10.183], [8.793, 7.242, 12.595], [4.35, 5.441, 12.456], [2.096, 7.242, 5.379], [6.136, 8.044, 7.9], [7.091, 1.838, 5.646], [7.745, 2.417, 12.587], [9.135, 4.276, 6.995], [0.604, 6.722, 5.866], [6.324, 7.329, 6.436], [3.176, 3.6, 8.631], [2.472, 9.012, 13.795], [0.309, 1.51, 11.852], [7.542, 2.297, 9.954], [7.843, 4.937, 9.013], [9.776, 2.42, 5.5], [7.363, 8.034, 10.193], [1.56, 8.361, 9.179], [1.421, 3.504, 6.665], [3.222, 7.095, 7.702], [5.472, 3.08, 11.418], [3.409, 7.758, 6.224], [8.639, 8.682, 7.831], [6.978, 1.741, 13.894], [4.869, 7.239, 5.715], [1.629, 0.187, 10.194], [10.0, 7.893, 5.601], [8.78, 8.806, 6.182], [3.132, 8.8, 11.187], [7.026, 10.352, 9.038], [7.838, 4.609, 11.348], [0.476, 3.141, 11.563], [6.419, 2.896, 14.916], [2.001, 3.371, 10.964], [5.224, 0.85, 7.055], [3.758, 9.966, 8.74], [0.263, 3.886, 12.953], [5.855, 5.956, 12.667], [0.204, 5.249, 5.246], [0.657, 6.54, 7.483], [2.6, 9.452, 9.792], [5.748, 2.313, 6.533], [9.431, 0.474, 9.944], [6.311, 5.259, 18.659], [6.3, 10.686, 20.727], [7.974, 3.507, 24.409], [0.789, 3.471, 20.598], [7.648, 6.856, 19.303], [4.844, 5.273, 20.134], [4.912, 8.948, 20.172], [3.438, 6.769, 12.903], [3.676, 3.569, 20.371], [2.724, 7.011, 24.402], [0.238, 8.691, 20.127], [10.415, 3.509, 24.351], [6.282, 1.923, 18.574], [7.976, 7.005, 24.404], [2.717, 10.51, 24.406], [10.369, 8.762, 22.395], [9.12, 8.758, 23.981], [7.415, 10.505, 17.206], [6.533, 10.506, 22.881], [8.604, 2.06, 19.82], [9.121, 1.756, 23.983], [3.949, 7.128, 19.863], [7.646, 5.253, 22.592], [8.89, 5.018, 19.122], [7.851, 7.377, 17.386], [3.867, 1.758, 23.982], [5.119, 1.756, 22.397], [7.648, 1.754, 22.595], [2.286, 3.451, 18.55], [5.12, 8.756, 22.394], [3.867, 8.759, 23.978], [3.87, 5.258, 23.983], [10.482, 1.552, 20.276], [10.76, 7.646, 18.353], [1.038, 5.185, 18.691], [1.284, 7.011, 22.875], [7.593, 10.736, 19.142], [1.282, 6.898, 20.744], [6.534, 7.005, 22.88], [7.647, 8.758, 22.593], [5.119, 5.257, 22.398], [10.371, 1.758, 22.396], [1.06, 10.488, 20.854], [10.416, 7.01, 24.348], [2.294, 6.868, 18.548], [2.119, 8.874, 19.227], [6.29, 3.555, 20.696], [2.397, 8.762, 22.587], [2.399, 1.761, 22.59], [4.512, 9.503, 18.182], [6.533, 3.504, 22.882], [7.488, 3.52, 18.939], [1.281, 10.511, 22.876], [1.288, 3.504, 16.743], [4.853, 1.903, 20.194], [10.411, 10.511, 24.351], [1.284, 3.51, 22.878], [2.722, 3.51, 24.407], [9.203, 7.19, 20.484], [3.567, 5.117, 18.321], [2.434, 7.262, 16.574], [9.476, 10.172, 19.475], [5.158, 10.506, 24.349], [9.121, 5.255, 23.979], [5.164, 3.506, 24.355], [5.166, 7.01, 24.354], [7.969, 10.507, 24.414], [2.398, 5.26, 22.592], [6.277, 6.827, 20.784], [10.428, 5.455, 20.352], [10.37, 5.256, 22.393], [2.793, 10.577, 18.409], [9.811, 5.845, 16.055], [3.683, 1.951, 18.368], [5.297, 5.808, 15.784], [8.427, 4.612, 13.998], [6.758, 8.757, 19.196], [0.753, 8.425, 16.629], [3.794, 10.674, 20.359], [7.178, 6.654, 11.467], [1.992, 10.057, 16.602], [3.357, 8.83, 15.573], [9.578, 8.464, 15.658], [7.256, 9.037, 13.939], [1.636, 5.352, 14.627], [6.18, 8.957, 17.19], [1.061, 7.233, 12.246], [1.129, 1.573, 18.634], [3.777, 1.851, 12.672], [7.156, 1.806, 16.454], [5.241, 8.355, 15.618], [10.04, 3.712, 10.318], [10.452, 1.221, 16.102], [3.954, 5.114, 10.883], [10.077, 4.49, 17.377], [8.491, 3.143, 17.174]]}, "run_times": ["melt and quench of 2 cells with the learned potential PET-MAD, 64 runs (168 atoms): 2,081 to 5,093 s each on 4 vCPUs (AMD EPYC, Intel Xeon).", "r²SCAN relaxation, 127 runs (168 atoms): 87 to 958 s each on 16 vCPUs (AMD EPYC, Intel Xeon).", "HSE06 single point, 4 runs (168 atoms): 447 to 773 s each on 16 vCPUs (AMD EPYC, Intel Xeon)."]}